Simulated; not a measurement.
{"formula": "NbIrZn", "space_group": "P-62m", "property": "optical response and colour of a metal", "method": {"name": "r²SCAN", "program": "dft", "known_error": "In our tests on 21 metals, its reflectance near 633 nm missed the measured one by 4 percentage points in the median, but by 19 to 28 in copper, TiN and AuAl₂, and in an earlier test by 38 in VN."}, "notes": ["The spectrum is that of independent particles, without local fields or spin–orbit coupling. The free electrons' damping isn't calculated, but taken as 0.1 eV. The transitions between bands are smeared by 0.1 eV, and their lifetimes, which would smooth peaks and dips, are left out.", "A reflectance is a flat surface's at normal incidence, and the colour is that of its mirror reflection in daylight. They and ε are means over polarisations. The film is free-standing and has that mean ε, and the sunlight is AM1.5G. The sphere is far smaller than the wavelength, and a value for a range is a mean over photon energy.", "The lowest plasmon is taken as the first energy at which ε₁ rises through zero with an ε₂ under 2, or under 5 if that zero is sharp. The strongest peak of energy loss can lie far higher. Over 8 eV ε₁ often grazes zero, so the plasmon can be many eV wide, and another zero could have counted. Its energy hasn't been tested against measurement."], "values": {"unscreened_plasma_energy_of_free_electrons_eV": 3.75, "least_unscreened_plasma_energy_over_polarisations_eV": 3.26, "polarisation_of_plasmon_and_onset": "along c", "lowest_plasmon_eV": 14.4, "interband_onset_eV": null, "reflectance_percent": {"450 nm": 54, "550 nm": 57, "633 nm": 56, "650 nm": 55}, "permittivity_at_633_nm": {"ε1": 11, "ε2": 29}, "interband_ε2": {"0.5 eV": 53, "0.75 eV": 35, "1 eV": 17, "1.25 eV": 19, "1.5 eV": 30, "2 eV": 29, "3 eV": 19, "5 eV": 12}, "colour_CIELAB": {"L*": 80, "a*": -1, "b*": 3, "C*": 3}, "sunlight_absorbed_by_an_opaque_piece_percent": 44, "daylight_through_a_10_nm_film_percent": 14, "width_of_hyperbolic_range_eV": 0.0, "absorption_of_a_small_sphere_in_water_um2_per_um3": {"400 to 700 nm": 10, "700 to 1350 nm": 4.0}, "mean_interband_ε2_from_800_to_2500_nm": 28}, "structure": {"cell": {"a": 7.402, "c": 2.889}, "sites": [["Nb", "3f", 0.3674, 0, 0], ["Ir", "1a", 0, 0, 0], ["Ir", "2d", "1/3", "2/3", 0.5], ["Zn", "3g", 0.7054, 0, 0.5]], "relaxed_in": "r²SCAN", "starting_structure": "a calculated one from the Alexandria database"}, "ground_state": {"method": "r²SCAN", "program": "dft", "energy_above_hull_meV_per_atom": 0, "magnetic_order": "none"}, "notes_on_the_results": {"notes": ["The free electrons' plasma energy is 3.75 eV (3.3 across c and 4.6 along c). The plasmon is given for light polarised along c, where the crystal conducts best. That polarisation's ε₁ first rises through zero at 1.18 eV, but with an ε₂ of 19 that is too damped to count as a plasmon. The lowest zero that is sharp, or has little loss, is the plasmon at 14.40 eV.", "Up to 8 eV, the mean ε₂ of the transitions between bands has a local peak of 32 at 2.1 eV. For light polarised along c, the ε₂ of the transitions between bands is already over 1 at 0.3 eV, the lowest energy that is looked at, so no onset is given. A clear window, in which it stays under 1 just above the plasmon, is looked for only where the plasmon lies under 5 eV.", "The absorption of a small sphere of it in water has no strong, clear peak between 0.5 and 5 eV, but rises to 41 μm² per μm³ by 5 eV. The sphere's plasmon needs ε₁ near −3.5 and a small ε₂.", "From 2.47 eV to 3.55 eV, ε₁ is negative for one polarisation and positive for another, and that is the widest of several such stretches. But to count as hyperbolic it has to be larger in size than ε₂ in both, and no such range is 0.05 eV wide. Within that stretch it comes nearest at 2.68 eV, where ε is −3.9 + 23i across c and 6.3 + 17i along c."]}, "run_times": {"this_property": ["r²SCAN single point with independent-particle optics (9 atoms, 540 k-points, 72 empty bands, k·p interpolation between the k-points): 58 min on 4 vCPUs (AMD EPYC)."]}}